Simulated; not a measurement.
{"formula": "Y3Zr3RuBi2", "space_group": "P-62m", "property": "magnetic moments under pressure", "method": {"name": "r²SCAN+rVV10, from cells of slightly less and more volume with the shape and atoms relaxed, at 0 K", "program": "dft", "known_error": "In our tests of r²SCAN on three strongly magnetic metals, the net moment's fall with pressure was within 12% of the measured one in two of them, but three times too small in YFe₂, and in 29 crystals whose d ln m/d ln V was 1 or more, another meta-GGA found no magnetic order in half, and typically differed by a factor of two in the rest."}, "notes": ["The values leave out spin–orbit coupling."], "caution": "The crystal's structure or ground state is in some doubt; see the notes after the results.", "values": {"log_moment_slope_with_log_volume": 1.15, "hydrostatic_bulk_modulus_GPa": 79.2}, "structure": {"cell": {"a": 8.043, "c": 4.077}, "sites": [["Y", "3f", 0.3978, 0, 0], ["Zr", "3g", 0.7735, 0, 0.5], ["Ru", "1a", 0, 0, 0], ["Bi", "2d", "1/3", "2/3", 0.5]], "relaxed_in": "r²SCAN+rVV10", "starting_structure": "a calculated one from the Open Quantum Materials Database"}, "ground_state": {"method": "r²SCAN+rVV10", "program": "dft", "energy_above_hull_meV_per_atom": 97, "magnetic_order": "ferromagnetic"}, "notes_on_the_results": {"notes": ["With 2% less and more volume (steps of 0.02 in ln V), and the shape and atoms relaxed, in the same magnetic order, the pressure changes by +1.65 and −1.52 GPa, which is a bulk modulus of 79.2 GPa. Each 1% of volume changes a by 0.28% and c by 0.43%.", "The integral of the spin density's size, which is 0.33 μB per atom, changes by −2.73% when squeezed and by +1.87% when stretched, so d ln m/d ln V is 1.15. The net moment changes by −0.070 and +0.044 μB per formula unit.", "The remaining notes are on the crystal's structure and ground state.", "DFT often gives a metal weak moments that the real one lacks, so this one's may not be real."]}, "run_times": {"this_property": ["r²SCAN+rVV10 relaxation in a fixed cell, 5 runs (9 atoms, 432 k-points, spin-polarised): from 20 s (1 step) to 70 s (4 steps) on 16 vCPUs, summing to 3.4 min."]}}